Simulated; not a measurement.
{"formula": "Ba2As2Se5", "space_group": "Cc", "property": "relaxed structure and formation energy", "method": {"name": "r²SCAN+rVV10", "program": "dft"}, "notes": ["A learned potential took the relaxation's first steps, and DFT finished it. No distortion of lower symmetry was looked for, except any that an order of spins or orbitals brings, so the crystal may be unstable against one.", "The hull is built from a list of measured and predicted phases of these elements, in the same method. Most of those were relaxed by a learned potential and then loosely by DFT, which in a few left the potential's cell as it was.", "A label such as Ba1 counts that element's sites, in the structure's order.", "The formation energy is relative to bcc Ba, grey As and trigonal Se."], "caution": "Some of these results are doubtful; see the notes after them.", "values": {"formation_energy_eV_per_atom": -1.113, "energy_above_hull_meV_per_atom": 109, "cohesive_energy_eV_per_atom": 3.79, "band_gap_eV": 0.0, "states_at_fermi_level_per_eV_per_atom": 0.23, "unenhanced_sommerfeld_coefficient_mJ_per_K2_per_mol_of_atoms": 0.55, "density_g_per_cm3": 4.76, "volume_Å3_per_atom": 31.78, "magnetic_order": "none", "dimensions_of_bonding": 3, "is_polar": true, "nearest_neighbours_Å": {"As–Se": 2.33, "Ba–Se": 3.31}, "neighbours": {"Ba1 and Ba2": "9 Se at 3.31 to 3.79 Å", "As1": "5 Se (3 at 2.40 to 2.42 and 2 at 2.74 to 2.78 Å)", "As2": "3 Se (1 at 2.33, 1 at 2.42 and 1 at 2.70 Å)", "Se1 and Se2": "2 As (1 at 2.41 to 2.42 and 1 at 2.74 to 2.78 Å) (156 to 158° apart) and 4 Ba at 3.31 to 3.46 Å", "Se3 and Se5": "1 As at 2.33 to 2.40 Å and 4 Ba at 3.55 to 3.79 Å", "Se4": "2 As at 2.42 and 2.70 Å (115° apart) and 2 Ba at 3.39 and 3.47 Å"}, "shortest_distances_of_other_pairs_Å": {"Ba–As": 3.85}, "lowest_mixture_of_other_formulas": [{"formula": "BaAsSe3", "space_group": "P2_1/c", "share_of_atoms": 0.833, "formation_energy_eV_per_atom": -1.089, "structure_is_by_analogy": true}, {"formula": "BaSe", "space_group": "Fm-3m", "share_of_atoms": 0.111, "formation_energy_eV_per_atom": -2.395, "structure_is_from": "the Materials Project"}, {"formula": "As", "share_of_atoms": 0.056}], "energy_above_that_mixture_meV_per_atom": 61}, "measured": ["Measured on Ba2As2Se5 (monoclinic Ba2As2Se5 type, P21): band gap 1.45 eV (powder, diffuse reflectance).", "Measured on Ba2As2Se5 (P21): volume 29.21 Å³/atom (293 K, diffraction)."], "structure": {"cell": {"a": 23.194, "b": 7.164, "c": 7.18, "beta": 106.47}, "sites": [["Ba", "4a", 0, 0.2412, 0], ["Ba", "4a", 0.1993, 0.2565, 0.1728], ["As", "4a", 0.1189, 0.2484, 0.5737], ["As", "4a", 0.3616, 0.3326, 0.9321], ["Se", "4a", 0.0959, 0.5, 0.3389], ["Se", "4a", 0.0986, 0.0025, 0.8405], ["Se", "4a", 0.2269, 0.2492, 0.6844], ["Se", "4a", 0.3521, 0.3554, 0.2982], ["Se", "4a", 0.462, 0.2573, 0.9701]], "relaxed_in": "r²SCAN+rVV10", "before_relaxation": {"source": "a calculated one from the Alexandria database", "space_group": "Cc", "cell": {"a": 23.616, "b": 7.31, "c": 7.296, "beta": 107.69}, "sites": [["Ba", "4a", 0, 0.2377, 0], ["Ba", "4a", 0.1977, 0.2584, 0.185], ["As", "4a", 0.118, 0.2487, 0.5822], ["As", "4a", 0.3596, 0.3367, 0.9329], ["Se", "4a", 0.0944, 0.4994, 0.3446], ["Se", "4a", 0.098, 0.0024, 0.8474], ["Se", "4a", 0.2264, 0.2498, 0.6972], ["Se", "4a", 0.3508, 0.3542, 0.2925], ["Se", "4a", 0.4597, 0.2604, 0.9753]]}}, "notes_on_the_results": {"notes": ["The states at the Fermi level are averaged over about 0.1 eV. Its bands overlap so little that this average may be what gives it most of them, so they and the Sommerfeld coefficient are only rough.", "Through its 9 Se, Ba1 shares faces with 5 Ba, edges with 6 As, and corners with 9 Ba and 2 As. Through its 9 Se, Ba2 shares faces with 5 Ba and 4 As, and corners with 9 Ba and 2 As. Through its 5 Se, As1 shares faces with 4 Ba, edges with 4 Ba, and corners with 4 As (As–Se–As 156 to 158°). Through its 3 Se, As2 shares edges with 2 Ba, and corners with 4 Ba and 2 As (As–Se–As 115°).", "The crystal lies 109 meV per atom above another structure of this formula, a measured one (COD 1518077) in space group P2_1. That structure has a formation energy of −1.222 eV per atom and 29.2 Å³ per atom, and is listed with 36 atoms in its primitive cell. On its own mesh of k-points, that structure's gap is 1.3 eV in r²SCAN+rVV10.", "No moments survive from a start with parallel spins.", "It has no gap, as the valence and conduction bands overlap, by at least 0.06 eV."], "on_the_method": {"known_error": "On compounds with a large volume per atom in our tests, it missed measured formation enthalpies by 0.06 eV per atom and volumes by 1.7% on average. Its competing phases and elements may have used any of our builds. Put on one zero, their energies agreed within 0.13 meV per atom in nine of ten, but about one magnetic run in fifty ended in another state."}}, "run_times": {"relaxation_and_ground_state": ["The learned potential PET-MAD, first guess at the structure, which DFT may not use (18 atoms): 12 s on 4 vCPUs (Intel Xeon).", "r²SCAN+rVV10 single point, 4 runs (18 atoms): from 17 s (64 k-points, spin-polarised, light settings) to 22 s (64 k-points, light settings) on 16 vCPUs, summing to 81 s.", "r²SCAN+rVV10 relaxation (18 atoms, 80 k-points, 8 steps): 34 s on 16 vCPUs (AMD EPYC).", "r²SCAN+rVV10 single point with band energies, 3 runs (18 atoms, 96 k-points): from 40 s (bands at 42 k-points) to 1.8 min (bands at 148 k-points) on 16 vCPUs (Intel Xeon), summing to 3.6 min.", "Together these used 89 vCPU-minutes."]}}